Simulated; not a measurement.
{"title": "On fluorinated α-Al₂O₃(0001), with 15.3 F per nm², one Al atom takes 3 SCH₃ in exchange for the surface's halide", "sort": "ligand exchange", "process": "A model of a step in thermal atomic layer etching. Materials and reagents are varied systematically, so this pair needn't be a known or workable etch.", "surface": "fluorinated α-Al₂O₃(0001), with 15.3 F per nm². The reacting atom is one of the top Al atoms, chosen for its bonds to F. It starts with 3 O and 3 F as neighbours, of which no F is terminal.", "notation": "Each energy is that of its equation's right side less the left, so it's negative where energy is released. What isn't in square brackets is a gas.", "series": [{"series": "On fluorides and fluorinated surfaces, a metal atom takes 3 SCH₃ in exchange for the surface's halide", "what_changes": "the surface", "here": "fluorinated α-Al₂O₃(0001), with 15.3 F per nm²"}, {"series": "On fluorinated α-Al₂O₃(0001), with 15.3 F per nm², one Al atom takes 3 of an anionic ligand in exchange for the surface's halide", "what_changes": "the ligand", "here": "SCH₃"}, {"series": "On fluorinated α-Al₂O₃(0001), with 15.3 F per nm², one Al atom takes one SCH₃ after another", "what_changes": "their number", "here": 3}, {"series": "On fluorides and fluorinated surfaces, a metal atom takes as many SCH₃ as its valence", "what_changes": "the surface", "here": "fluorinated α-Al₂O₃(0001), with 15.3 F per nm²"}], "method": {"slab": "The slab was cut from the bulk crystal, with 4 Al–O₃–Al layers, of which the lowest is held. Each outer Al and its three O were replaced by three F. Its back has the same ending, which is held too. For this record DFT relaxed all but the 28 held atoms of the slab's 126 (Al₄₂O₄₂F₄₂), in a periodic cell of 12.58 by 12.58 Å at 120° (1.37 nm²) that is 25 Å high.", "dft": "Plane-wave PAW DFT in our DFT code, with a cutoff of 570 eV (around which the plane waves fade out), the Γ point alone, Gaussian smearing of 0.02 eV and a dipole correction. Each gas is one molecule in a box, at the same cutoff. Structures were converged on r²SCAN+rVV10's own forces, to 0.03 eV/Å unless a doubt says otherwise, by our optimiser, in which a learned potential only chooses the next point. Each energy is then a single point with a search for lower electronic states, magnetic ones included. The values in HSE06-D3(BJ), rev-vdW-DF2, RPBE and ωB97M-V are such single points on r²SCAN+rVV10's structures, and not those methods' own minima or saddles. RPBE has no dispersion term, so can put a state that dispersion binds, as it does a large adsorbed molecule, far too high.", "search": "Each changed surface was searched with the potential PET-MAD-S 1.6, learned from r²SCAN without spin, with D3(BJ) added, in 432 to 576 relaxations from random starts, short hot dynamics, ligands placed anew and hops of anions. Only forms in which every ligand is whole and bonded to the reacting atom, and no other metal atom has moved by over 1.6 Å, were counted. Those counts include a deeper search, from new starts and with more moves of anions, for the surface with 2 SCH₃ on its Al atom and 2 F fewer, the surface with 3 SCH₃ on its Al atom and 3 F fewer and the surface without its Al atom and 3 F. The vacancy was also searched without the limit on moves, which gained 0.1 eV at most. Molecules' shapes and spins were searched with the learned potential OrbMol-v2. DFT relaxed the lowest one or few of each, and its own lowest is given. A lower form may exist."}, "known_errors": ["This sort missed our check against the temperatures at which chlorosilanes and TiCl₄ begin to etch fluoride powders, which tests only an order. Over 17 cases, the energy of an atom's whole removal from one flat face in r²SCAN+rVV10 put 28 of 38 like pairs (74%) in the measured order, where the mark was 75% and chance gives 50%. Those cases rest on seven slabs, and no other ligand or sort of surface was tested.", "A search with twice the effort and another seed led DFT to a form of one of the changed surfaces over 0.1 eV lower in 11 of 46 repeated cases (by up to 1.33 eV). Those repeats were made without any deeper search. On halides, slabs with 1.5 to 2.1 times the atoms changed 12 cases' energies by 0.076 eV on average (2.1% of their mean size), and by at most 0.22. VASP, on the same structures and where it found the same total moments, changed 26 cases' energies by 0.035 eV on average (1.3% of their mean size), and by at most 0.18. A finer k-mesh changed 24 cases' energies by 0.007 eV on average (0.2% of their mean size), and by at most 0.08.", "With two or more ligands on the atom, one search alone can miss a far lower form. ", "Molecules and crystals passed our check of the changes between like cases, against measured or tabulated enthalpies, which include the vibrations that these energies lack. r²SCAN+rVV10's mean errors, with their shares of the enthalpies' mean size, were 0.17 eV (5%) for 19 sublimations of halides, 0.10 eV (9%) for 13 gaseous dimers and adducts, 0.31 eV (33%) for 9 gas reactions that each exchange two to four F for Cl (half of it from InF₃ alone) and 0.33 eV (35%) for 4 reactions that form gaseous acetylacetonates. In the first two groups its values mostly lie above the enthalpies. On r²SCAN+rVV10's structures the four shares were 4, 8, 50 and 52% in HSE06-D3(BJ); 11, 10, 39 and 46% in rev-vdW-DF2; 43, 42, 41 and 53% in RPBE; 4, 5, 35 and 24% in ωB97M-V.", "Energies are electronic ones, extrapolated to no smearing, with no zero-point, thermal or entropy terms and no spin–orbit coupling. They hold for this slab and coverage, and the slab's size wasn't varied for this case.", "These are differences between minima. No barrier was calculated, nor any decomposition of the ligands, and each gas is the one written molecule, though some would condense or form larger ones."], "doubts": ["Its metal atoms are sixfold, under a closed layer of bridging F, so it's probably far less reactive than a rough fluorinated surface."], "values": [{"quantity": "energy to take up the last ligand from its acid", "definition": "[the surface with 2 SCH₃ on its Al atom and 2 F fewer] + CH₃SH → [the surface with 3 SCH₃ on its Al atom and 3 F fewer] + HF", "eV": {"r²SCAN+rVV10": 2.03, "HSE06-D3(BJ)": 1.87, "rev-vdW-DF2": 1.64, "RPBE": 0.79, "ωB97M-V": 2.05}, "agreement": "The 4 methods with dispersion agree on the sign, and span 0.41 eV, or 20% of r²SCAN+rVV10's value. RPBE, without dispersion, has the same sign as r²SCAN+rVV10."}, {"quantity": "energy for the atom to leave with its ligands", "definition": "[the surface with 3 SCH₃ on its Al atom and 3 F fewer] → [the surface without its Al atom and 3 F] + Al(SCH₃)₃", "eV": {"r²SCAN+rVV10": 1.4, "HSE06-D3(BJ)": 1.66, "rev-vdW-DF2": 1.12, "RPBE": -0.47, "ωB97M-V": 1.43}, "agreement": "The 4 methods with dispersion agree on the sign, and span 0.54 eV, or 39% of r²SCAN+rVV10's value. RPBE, without dispersion, has the opposite sign to r²SCAN+rVV10."}, {"quantity": "energy for the atom to leave as its plain halide", "definition": "[the starting surface] → [the surface without its Al atom and 3 F] + AlF₃", "eV": {"r²SCAN+rVV10": 4.86, "HSE06-D3(BJ)": 4.6, "rev-vdW-DF2": 4.01, "RPBE": 2.45, "ωB97M-V": 4.67}, "agreement": "The 4 methods with dispersion agree on the sign, and span 0.85 eV, or 17% of r²SCAN+rVV10's value. RPBE, without dispersion, has the same sign as r²SCAN+rVV10."}, {"quantity": "energy of the whole removal from this site", "definition": "[the starting surface] + 3 CH₃SH → [the surface without its Al atom and 3 F] + Al(SCH₃)₃ + 3 HF", "eV": {"r²SCAN+rVV10": 7.12, "HSE06-D3(BJ)": 6.55, "rev-vdW-DF2": 6.21, "RPBE": 4.67, "ωB97M-V": 6.96}, "agreement": "The 4 methods with dispersion agree on the sign, and span 0.91 eV, or 13% of r²SCAN+rVV10's value. RPBE, without dispersion, has the same sign as r²SCAN+rVV10."}], "notes": ["In the search for the surface with 2 SCH₃ on its Al atom and 2 F fewer, the learned potential met a form 0.25 eV below its own lowest, in which a ligand was no longer bonded to the reacting atom, and which DFT didn't calculate. That form was passed over, so the state may be metastable.", "With 3 SCH₃, the Al atom has moved 2.8 Å from its site, and is already partly removed."], "states": {"about": "All of these are r²SCAN+rVV10's, unless a key names another method. An atom's number is its place in the cell, and a bonded neighbour is any atom within about 1.3 times the sum of the covalent radii. A slab's gap and edges are those of the whole thin slab at its k-points, surface states and underside included, so they aren't the material's own. Where a molecule has no bound empty level, its LUMO is a state of its box. The dipole is the whole cell's, and is positive where its positive end is on top. Numbers differ from state to state. Positions are those of the reacting atom, its ligands and their bonded neighbours, or of the atoms around a vacancy, with the vacuum along +z.", "each": [{"state": "the starting surface", "formula": "Al₄₂O₄₂F₄₂", "bonded_neighbours_Å": {"Al104": "F113 1.76, F116 1.76, F120 1.76, O79 1.92, O74 1.92, O73 1.92"}, "bonds_that_tie_it_to_the_surface_Å": {"Al104": [1.76, 1.76, 1.76, 1.92, 1.92, 1.92]}, "bader_charges_e": {"Al104": 2.62}, "gap_eV": {"r²SCAN+rVV10": 7.71, "HSE06-D3(BJ)": 8.7}, "band_edges_from_the_vacuum_eV": {"r²SCAN+rVV10": {"highest_filled": -9.32, "lowest_empty": -1.61}, "HSE06-D3(BJ)": {"highest_filled": -10.19, "lowest_empty": -1.5}}, "dipole_e_Å": -0.04, "positions_Å": "O73 1.11 0.96 10.24; O74 0.28 -1.44 10.24; O79 -1.39 0.48 10.24; Al104 0.00 0.00 11.48; F113 1.52 -0.31 12.31; F116 -1.03 -1.15 12.31; F120 -0.49 1.47 12.31"}, {"state": "the surface with 2 SCH₃ on its Al atom and 2 F fewer", "formula": "Al₄₂C₂H₆S₂O₄₂F₄₀", "bonded_neighbours_Å": {"Al104": "F113 1.79, O73 1.96, O79 1.97, O74 1.97, S130 2.26, S125 2.28"}, "bonds_that_tie_it_to_the_surface_Å": {"Al104": [1.79, 1.96, 1.97, 1.97]}, "ligands'_bonds_to_metal_atoms_Å": ["SCH₃: S125–Al92 2.39, S125–Al104 2.28", "SCH₃: S130–Al96 2.37, S130–Al104 2.26"], "rise_from_its_starting_place_Å": 0.14, "bader_charges_e": {"Al104": 2.54, "S125": -0.82, "S130": -0.84, "sum over the ligands": -1.48}, "gap_eV": {"r²SCAN+rVV10": 5.27, "HSE06-D3(BJ)": 5.97}, "dipole_e_Å": 0.5}, {"state": "the surface with 3 SCH₃ on its Al atom and 3 F fewer", "formula": "Al₄₂C₃H₉S₃O₄₂F₃₉", "other_starts_relaxed_by_dft_lie_higher_by_eV": [0.16, 0.18, 0.19, 0.2], "bonded_neighbours_Å": {"Al104": "F112 1.72, S134 2.17, S129 2.18, S124 2.36"}, "bonds_that_tie_it_to_the_surface_Å": {"Al104": [1.72]}, "ligands'_bonds_to_metal_atoms_Å": ["SCH₃: S124–Al95 2.49, S124–Al99 2.44, S124–Al104 2.36", "SCH₃: S129–Al104 2.18", "SCH₃: S134–Al104 2.17"], "rise_from_its_starting_place_Å": 2.44, "bader_charges_e": {"Al104": 2.42, "S124": -0.94, "S129": -0.81, "S134": -0.82, "sum over the ligands": -2.25}, "gap_eV": {"r²SCAN+rVV10": 4.48, "HSE06-D3(BJ)": 5.29}, "band_edges_from_the_vacuum_eV": {"r²SCAN+rVV10": {"highest_filled": -6.03, "lowest_empty": -1.54}, "HSE06-D3(BJ)": {"highest_filled": -6.56, "lowest_empty": -1.28}}, "dipole_e_Å": 0.61, "positions_Å": "Al95 2.68 0.49 10.98; Al99 3.60 3.18 11.48; Al104 0.17 1.30 13.91; F112 -0.49 1.66 12.36; S124 2.29 1.83 13.04; C125 3.39 1.39 14.42; H126 3.15 0.37 14.73; H127 3.18 2.09 15.23; H128 4.42 1.46 14.10; S129 0.24 -0.87 14.14; C130 -1.27 -1.19 15.13; H131 -1.17 -0.78 16.13; H132 -1.38 -2.27 15.18; H133 -2.15 -0.77 14.64; S134 -0.42 2.41 15.69; C135 -0.67 4.16 15.22; H136 -1.53 4.26 14.55; H137 -0.88 4.69 16.14; H138 0.21 4.58 14.76"}, {"state": "CH₃SH", "formula": "CH₄S", "bonded_neighbours_Å": {"H1": "S2 1.34"}, "bader_charges_e": {"H1": -0.06, "S2": 0.02}}, {"state": "HF", "formula": "HF", "bonded_neighbours_Å": {"H1": "F2 0.92"}, "bader_charges_e": {"H1": 0.72, "F2": -0.72}}, {"state": "the surface without its Al atom and 3 F", "formula": "Al₄₁O₄₂F₃₉", "bonded_neighbours_Å": {"O74": "Al96 1.75, Al70 1.79, Al62 1.88", "O79": "Al92 1.75, Al69 1.79, Al62 1.88", "O73": "Al95 1.75, Al67 1.79, Al62 1.88", "Al96": "O74 1.75, O78 1.82, O83 1.86, F112 1.85, F118 1.86", "Al92": "O79 1.75, O76 1.82, O82 1.86, F106 1.85, F116 1.86", "Al95": "O73 1.75, O81 1.82, O88 1.86, F115 1.85, F111 1.86", "F116": "Al103 1.78, Al92 1.86", "F111": "Al99 1.78, Al95 1.86"}, "gap_eV": {"r²SCAN+rVV10": 6.72, "HSE06-D3(BJ)": 7.78}, "dipole_e_Å": 0.28, "positions_Å": "O73 7.45 11.89 10.23; O74 6.58 9.39 10.23; O79 4.84 11.39 10.23; Al92 4.46 12.93 10.98; Al95 8.96 11.46 10.98; Al96 5.44 8.29 10.98; F111 8.82 12.80 12.26; F116 3.37 12.13 12.26"}, {"state": "Al(SCH₃)₃", "formula": "AlC₃H₉S₃", "other_starts_relaxed_by_dft_lie_higher_by_eV": [0.11], "bonded_neighbours_Å": {"Al1": "S2 2.17, S12 2.17, S7 2.17"}, "bader_charges_e": {"Al1": 2.28, "S2": -0.81, "S7": -0.81, "S12": -0.81}, "homo_lumo_gap_eV": {"r²SCAN+rVV10": 5.1, "HSE06-D3(BJ)": 5.61}, "positions_Å": "Al1 9.49 7.99 10.30; S2 10.50 7.75 8.40; C3 9.06 7.65 7.27; H4 9.46 7.49 6.27; H5 8.41 6.81 7.53; H6 8.49 8.57 7.29; S7 7.32 8.05 10.38; C8 7.06 8.27 12.18; H9 5.98 8.32 12.33; H10 7.46 7.43 12.74; H11 7.51 9.19 12.53; S12 10.64 8.19 12.13; C13 12.34 8.09 11.45; H14 13.02 8.14 12.30; H15 12.50 7.15 10.93; H16 12.54 8.92 10.78"}, {"state": "AlF₃", "formula": "AlF₃", "bonded_neighbours_Å": {"Al1": "F4 1.63, F3 1.63, F2 1.63"}, "bader_charges_e": {"Al1": 2.6, "F4": -0.87}}]}, "run_times": ["r²SCAN+rVV10 relaxation in our DFT code, with the learned potential PET-MAD choosing the steps, 9 runs (122 to 138 atoms): 31 to 231 s each on 16 vCPUs (AMD EPYC, Intel Xeon).", "r²SCAN+rVV10 single point in our DFT code, with a search for lower electronic states, 9 runs (122 to 138 atoms): 44 to 128 s each on 16 vCPUs (AMD EPYC, Intel Xeon).", "search for low forms with the learned potential PET-MAD and D3(BJ), 9 runs (122 to 138 atoms): 1,144 to 4,270 s each on 16 vCPUs (AMD EPYC, Intel Xeon).", "search for low forms with the learned potential PET-MAD and D3(BJ) (126 atoms): 1,660 s on 32 vCPUs (Intel Xeon).", "rev-vdW-DF2 single point in our DFT code, with a search for lower electronic states, 5 runs (122 to 138 atoms): 33 to 85 s each on 16 vCPUs (AMD EPYC, Intel Xeon).", "RPBE single point in our DFT code, with a search for lower electronic states, 5 runs (122 to 138 atoms): 27 to 53 s each on 16 vCPUs (AMD EPYC, Intel Xeon).", "HSE06-D3(BJ) single point in our DFT code, with a search for lower electronic states, 3 runs (122 to 126 atoms): 11 to 13 s each on one H200.", "ωB97M-V single point in our DFT code, with a search for lower electronic states, 3 runs (122 to 126 atoms): 25 to 26 s each on one H200.", "HSE06-D3(BJ) single point in our DFT code, with a search for lower electronic states, 2 runs (134 to 138 atoms): 15 to 16 s each on one H100.", "ωB97M-V single point in our DFT code, with a search for lower electronic states, 2 runs (134 to 138 atoms): 27 to 34 s each on one H100.", "search for a molecule's low forms with the learned potential OrbMol-v2, 4 runs (2 to 16 atoms): 11 to 67 s each on 8 vCPUs (AMD EPYC).", "r²SCAN+rVV10 relaxation of a molecule in our DFT code, with the learned potential OrbMol-v2 choosing the steps, 5 runs (2 to 16 atoms): 12 to 89 s each on 16 vCPUs (AMD EPYC, Intel Xeon).", "r²SCAN+rVV10 single point of a molecule in our DFT code, with a search for lower electronic states, 4 runs (2 to 16 atoms): 29 to 91 s each on 8 vCPUs (AMD EPYC).", "rev-vdW-DF2 single point of a molecule in our DFT code, with a search for lower electronic states, 4 runs (2 to 16 atoms): 18 to 58 s each on 8 vCPUs (AMD EPYC).", "RPBE single point of a molecule in our DFT code, with a search for lower electronic states, 4 runs (2 to 16 atoms): 9 to 31 s each on 8 vCPUs (AMD EPYC).", "HSE06-D3(BJ) single point of a molecule in our DFT code, with a search for lower electronic states, 3 runs (2 to 6 atoms): 19 to 25 s each on 8 vCPUs (AMD EPYC).", "ωB97M-V single point of a molecule in our DFT code, with a search for lower electronic states, 3 runs (2 to 6 atoms): 63 to 85 s each on 8 vCPUs (AMD EPYC).", "a run of our DFT code that needed more memory (16 atoms): 75 s on 8 vCPUs (AMD EPYC).", "r²SCAN+rVV10 single point of a molecule in our DFT code, with a search for lower electronic states (16 atoms): 36 s on 16 vCPUs (AMD EPYC).", "HSE06-D3(BJ) single point of a molecule in our DFT code, with a search for lower electronic states (16 atoms): 36 s on 16 vCPUs (AMD EPYC).", "ωB97M-V single point of a molecule in our DFT code, with a search for lower electronic states (16 atoms): 154 s on 16 vCPUs (AMD EPYC)."]}